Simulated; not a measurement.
{"formula": "SrBi2O(BO3)2", "space_group": "P6_3/m", "property": "Bader charges", "method": {"name": "r²SCAN+rVV10, with Bader's analysis of the density", "program": "our DFT code", "known_error": "In our tests on over 100 crystals, our DFT code's and VASP's mean charges of an element differed by 0.01 e in the median, and by about 0.3 e at most, in perchlorates, where our DFT code's match a calculation with all the electrons."}, "notes": ["Sites are numbered by element in the order of the structure's list, and are given only where an element's atoms differ by 0.05 e or more.", "A Bader charge is not an oxidation state: in a salt it's usually smaller, and in an alloy it also counts how the atoms share the space.", "Our own script averages the atoms' charges, and gives any maximum of the density on a bond between two like atoms of a non-metal or metalloid to those atoms.", "The values leave out spin–orbit coupling.", "The remaining notes are on the crystal's structure and ground state.", "Without spin–orbit coupling, a wide gap in r²SCAN+rVV10 of an oxide of Bi is typically within about 10% of the measured edge of absorption.", "With spin–orbit coupling a gap in r²SCAN+rVV10 is usually too narrow, so it needn't be nearer the real one than the gap without."], "caution": "The crystal's structure or ground state is in some doubt; see the notes after the results.", "values": {"mean_charges_e": {"Sr": 1.65, "Bi": 1.96, "B": 2.4, "O": -1.48}, "charges_of_unlike_sites_e": {"O1": -1.29, "O2": -1.51, "O3": -1.54, "O4": -1.49}, "mean_basin_volumes_Å3": {"Sr": 15.7, "Bi": 18.0, "B": 1.6, "O": 14.1}}, "structure": {"cell": {"a": 9.117, "c": 12.777}, "sites": [["Sr", "6h", 0.0471, 0.3721, 0.25], ["Bi", "12i", 0.0306, 0.3438, 0.5877], ["B", "4e", 0, 0, 0.1162], ["B", "4f", "1/3", "2/3", 0.0801], ["B", "4f", "1/3", "2/3", 0.6337], ["O", "6h", 0.038, 0.6627, 0.25], ["O", "12i", 0.0295, 0.8663, 0.6153], ["O", "12i", 0.175, 0.5225, 0.0808], ["O", "12i", 0.2023, 0.699, 0.6313]], "relaxed_in": "r²SCAN+rVV10", "starting_structure": "a calculated one from the Materials Project"}, "ground_state": {"method": "r²SCAN+rVV10", "program": "our DFT code", "energy_above_hull_meV_per_atom": 0, "magnetic_order": "none"}, "notes_on_the_results": {"notes": ["The remaining notes are on the crystal's structure and ground state.", "The ground state's band edges weren't searched for again with spin–orbit coupling, so its gap with that may be too wide."]}, "run_times": {"this_property": ["Our DFT code, r²SCAN+rVV10 single point with Bader charges (72 atoms, 48 k-points): 52 s on 16 vCPUs (Intel Xeon)."]}}